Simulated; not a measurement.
{"formula": "Li2BeF4", "space_group": "R-3", "property": "the cohesive energy", "method": {"name": "diffusion Monte Carlo on cohesion, starting from the crystal as relaxed in r²SCAN", "program": "QMCPACK 4.4.0; Quantum ESPRESSO 7.5", "as_run": ["QMCPACK calculated the energy by diffusion Monte Carlo, with the nodes of LDA's orbitals, for the structure that r²SCAN relaxed, and moved no atom."], "by_quantity": ["cohesive energy: diffusion Monte Carlo"], "in_general": "Fixed-node diffusion Monte Carlo on LDA's orbitals with ccECP pseudopotentials, extrapolated from two supercells and two time steps, without vibrations or spin–orbit coupling. In our tests this set-up missed twelve simple crystals' measurements without zero-point energy (Goldzak et al., 2022) by 0.05 eV per atom on average and 0.12 at most. r²SCAN's average was 0.06. This set-up missed some compounds of Ti or later groups' metals by up to 0.8. Quantum ESPRESSO gives the crystal's orbitals and size corrections, and QMCPACK its energy. The free atoms are QMCPACK's on PySCF's orbitals, or PySCF's alone for H, Li, Be, Na and Mg. Our own scripts extrapolate the energies.", "caveats": ["The error is that of the walks' statistics and of the extrapolation from two supercells to an endless crystal, with an allowance for the fixed nodes and the pseudopotentials. That allowance, 0.06 eV per atom, mostly cancels between two forms of one formula. But a run scatters by about 0.02, or about its statistical error where that is larger, and such scatter doesn't cancel."]}, "notes": ["QMCPACK calculated the energy by diffusion Monte Carlo, with the nodes of LDA's orbitals, for the structure that r²SCAN relaxed, and moved no atom.", "The error is that of the walks' statistics and of the extrapolation from two supercells to an endless crystal, with an allowance for the fixed nodes and the pseudopotentials. That allowance, 0.06 eV per atom, mostly cancels between two forms of one formula. But a run scatters by about 0.02, or about its statistical error where that is larger, and such scatter doesn't cancel. The statistical error is a chosen aim, which longer walks would lower."], "structure": {"cell": {"a": 13.257, "c": 8.856}, "sites": [["Li", "18f", 0.0168, 0.2078, 0.0851], ["Li", "18f", 0.0209, 0.2148, 0.4183], ["Be", "18f", 0.0157, 0.2122, 0.7504], ["F", "18f", 0.0057, 0.3237, 0.7512], ["F", "18f", 0.0762, 0.2046, 0.8963], ["F", "18f", 0.0827, 0.21, 0.6067], ["F", "18f", 0.1055, 0.2158, 0.2521]], "relaxed_in": "r²SCAN", "starting_structure": "a measured one from the Crystallography Open Database"}, "values": {"cohesive_energy_by_diffusion_Monte_Carlo_in_eV_per_atom": 4.82, "correction_by_diffusion_Monte_Carlo_to_the_cohesive_energy_in_eV_per_atom": -0.01}, "notes_on_the_results": {"notes": ["Cohesive energy by diffusion Monte Carlo: 4.82 ± 0.07 eV per atom, from free atoms with the same pseudopotentials, without zero-point motion.", "r²SCAN itself gives 4.83 eV per atom, so the correction by diffusion Monte Carlo is −0.01 ± 0.07.", "The walks were in supercells of 42 and 126 atoms at a time step of 0.025 Ha⁻¹, and in the smaller at 0.05 too. Their cohesive energies were first corrected in LDA, by +0.000 and +0.000 eV per atom for their k-points, and by −0.137 and −0.046 for their size, after Kwee, Zhang and Krakauer (2008). The extrapolation to an endless crystal then changes the larger's by +0.016, and that to no time step by −0.081. The walks' statistics alone give an error of 0.027."], "on_the_method": {"uncertainty_of_the_calculation": {"cohesive energy": "0.07 eV per atom"}}}, "run_times": {"this_calculation": ["Quantum ESPRESSO, LDA ground states without and with the KZK finite-size correction (42 atoms, 4×4×4 k-mesh, 480 Ry cutoff): 16 min on 32 vCPUs (AMD EPYC)."]}}